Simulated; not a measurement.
{"formula": "Co3Ni8", "space_group": "C2/m", "property": "surface energy and work function", "of": {"face": "(3 1 -2)", "termination": "Co3Ni8, with Co3Ni8 at 2.01 Å beneath it as cut"}, "method": {"name": "r²SCAN on a slab", "program": "dft", "known_error": "In our r²SCAN tests on four faces of Fe and Ni, work functions were 0.25 to 1.0 eV too low, and Fe's mean surface energy matched measurement; other magnets' are untested."}, "notes": ["The slab was started in the crystal's magnetic order, and no other was tried at the face.", "The surface stress is rough: in our test on one face of a metal, it went from 0.8 to 1.9 N/m with the mesh and the thickness.", "The moments are sizes, for each element's outermost atoms, however deep those lie. Each is within a sphere whose radius is about 0.4 of its atom's shortest bond, so a change in that bond at the face changes the value by that alone.", "The cut breaks 29.4 Ni–Ni (2.43 to 2.50 Å), 24.2 Co–Ni (2.45 to 2.48 Å) and 3.5 Co–Co (2.44 Å) bonds per nm², for the two new faces together.", "The slab is bare and stoichiometric. A learned potential (PET-OMat) chose its cut and starting positions, from which r²SCAN relaxed it. A reconstruction may have been missed, and no other thickness was tried.", "The remaining notes are on the crystal's structure and ground state.", "r²SCAN puts the magnetic metals Cr, Fe and Co too low in energy beside many of their compounds, so one that has been made can seem unstable, most of all where that element is among its competing phases.", "r²SCAN can give a metal moments that are too large, or that the real one lacks, and can choose the wrong order."], "values": {"surface_energy_J_per_m2": 2.2, "work_function_eV": 4.95, "tensile_surface_stress_averaged_over_directions_N_per_m": 2.2, "outer_atoms_move_out_from_slab_middle_A": {"Co": -0.04, "Ni": -0.03}, "moment_within_spheres_of_topmost_atoms_μB": {"Co": 2.05, "Ni": 0.83}, "their_moment_within_spheres_in_the_crystal_μB": {"Co": 2.0, "Ni": 0.79}}, "structure": {"cell": {"a": 7.864, "b": 3.468, "c": 8.802, "beta": 104.37}, "sites": [["Co", "2a", 0, 0, 0], ["Co", "4i", 0.4572, 0, 0.1813], ["Ni", "4i", 0.0874, 0, 0.6361], ["Ni", "4i", 0.1833, 0, 0.2708], ["Ni", "4i", 0.2717, 0, 0.9096], ["Ni", "4i", 0.3621, 0, 0.5464]], "relaxed_in": "r²SCAN", "starting_structure": "a calculated one from the Alexandria database", "slab": {"atoms": 66, "thickness_A": 12.1, "surface_cell": {"a": 6.52, "b": 8.87, "gamma": 92.1}}}, "ground_state": {"method": "r²SCAN", "program": "dft", "energy_above_hull_meV_per_atom": 10, "magnetic_order": "ferromagnetic"}, "run_times": {"this_property": ["The learned potential PET-OMat, first guess at the structure, which DFT may not use (11 atoms): 7 s on 4 vCPUs (AMD EPYC).", "The learned potential PET-OMat, screening and relaxations of candidate slabs, 3 runs (at most 96 atoms): from 27 s (1 face) to 4.8 min (17 faces) on 16 vCPUs (AMD EPYC), summing to 5.7 min.", "r²SCAN relaxation in a fixed cell, 2 runs (66 atoms, spin-polarised, cell with vacuum, 4 steps): 6.7 min (27 k-points) and 7.7 min (30 k-points) on 16 vCPUs.", "r²SCAN relaxation in a fixed cell (66 atoms, 25 k-points, spin-polarised, cell with vacuum, 4 steps): 11 s on one H100 GPU.", "r²SCAN single point, 3 runs (spin-polarised): from 2.6 min (11 atoms, 1,716 k-points) to 6.8 min (66 atoms, 49 k-points, cell with vacuum) on 16 vCPUs, summing to 16 min.", "r²SCAN single point, 2 runs (spin-polarised): 10 s (11 atoms, 1,862 k-points) and 15 s (66 atoms, 63 k-points, cell with vacuum) on one H100 GPU.", "r²SCAN single point (11 atoms, 2,079 k-points, spin-polarised): 5.2 min on 4 vCPUs (Intel Xeon 6975P-C).", "Together these used 9.9 vCPU-hours and 36 s of an H100.", "These runs were for 3 cuts of its faces together."]}}